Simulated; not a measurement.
{"formula": "CoGa", "space_group": "P2_1", "property": "altermagnetism and spin splitting", "method": {"name": "r²SCAN", "program": "dft", "known_error": "Its classing of a given order agreed with a second analysis for all 137 antiferromagnets in our tests, so it is as sure as the calculated order and structure."}, "notes": ["The remaining notes are on the crystal's structure and ground state.", "r²SCAN puts the magnetic metals Cr, Fe and Co too low in energy beside many of their compounds, so one that has been made can seem unstable, most of all where that element is among its competing phases.", "r²SCAN can give a metal moments that are too large, or that the real one lacks, and can choose the wrong order."], "caution": "The crystal's structure or ground state is in some doubt; see the notes after the results.", "values": {"is_altermagnet": false, "largest_spin_moment_within_a_sphere_μB": 1.29, "best_other_order_less_best_altermagnet_meV_per_magnetic_atom": -43}, "structure": {"cell": {"a": 4.64, "b": 4.567, "c": 4.661, "beta": 90.84}, "sites": [["Co", "2a", 0.094, 0, 0.3757], ["Co", "2a", 0.3859, 0.2157, 0.8532], ["Ga", "2a", 0.101, 0.521, 0.1427], ["Ga", "2a", 0.4199, 0.7049, 0.6583]], "relaxed_in": "r²SCAN", "starting_structure": "a calculated one from the Alexandria database"}, "ground_state": {"method": "r²SCAN", "program": "dft", "energy_above_hull_meV_per_atom": 84, "magnetic_order": "antiferromagnetic", "kind_of_order_is_decided_in_this_method": false}, "notes_on_the_results": {"notes": ["In the calculated order, spins are parallel out to 2.71 Å, and opposed in all of the Co1–Co2 pairs at 2.77 Å and in none of the Co2–Co2 pairs at 2.86 Å. An element's sites are numbered as they come in the structure. The real crystal's pattern can be another.", "It isn't an altermagnet, since a translation takes one spin's atoms to the other's, which makes the two spins' bands the same at every k-point. Of the orders that were searched, the best altermagnet lies 43 meV per Co higher. That compares the best order of each sort on the structure and k-points of the search's rougher runs, and so leaves out what each gains by relaxing.", "The remaining notes are on the crystal's structure and ground state.", "The crystal's relaxation began in space group P2_13 with 8 atoms in the primitive cell, and didn't keep that symmetry.", "The crystal lies 84 meV per atom above another structure of this formula, a measured one (COD 1540151) in space group Pm-3m.", "The magnetic order is undecided, since the lowest states are too close to rank with confidence.", "Against the structure on which the magnetic orders were first compared, the lowest one's relaxation strains the crystal by up to 1.6% and shifts atoms by up to 0.10 Å."]}}